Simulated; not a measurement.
{"formula": "BaCaGeS4", "space_group": "P2_1/m", "property": "surface energy and band edges", "of": {"face": "(1 0 -1)", "termination": "Ca, with 3 S at 0.33 Å beneath it as cut"}, "method": {"name": "r²SCAN+rVV10 on a slab, with HSE06 for the band edges that are marked so", "program": "dft", "known_error": "In our tests on ten faces, ionisation energies were on average 0.4 eV off in HSE06 and 0.8 in r²SCAN, and up to 1.1 and 1.7 too low (MgO), and seven faces' affinities 0.3 and 0.4 eV off on average, and up to 0.9 and 1.2; the surface energy is untested."}, "notes": ["The cut breaks 6.7 Ca–S (2.96 Å) and 3.3 Ba–S (3.15 Å) bonds per nm², for the two new faces together.", "The slab is bare and stoichiometric. A learned potential (PET-OMat) chose its cut and starting positions, from which r²SCAN+rVV10 relaxed it, with its middle held. A reconstruction may have been missed.", "The remaining notes are on the crystal's structure and ground state.", "The gap in r²SCAN+rVV10 is typically 20 to 30% too narrow, by our tests."], "caution": "Some of these results are doubtful; see the notes after them.", "structure": {"cell": {"a": 6.6, "b": 6.697, "c": 8.36, "beta": 107.79}, "sites": [["Ba", "2e", 0.2382, 0.25, 0.4342], ["Ca", "2e", 0.27, 0.25, 0.9452], ["Ge", "2e", 0.7217, 0.25, 0.8179], ["S", "2e", 0.9109, 0.25, 0.64], ["S", "2e", 0.9233, 0.25, 0.0789], ["S", "4f", 0.5004, 0.0051, 0.2319]], "relaxed_in": "r²SCAN+rVV10", "starting_structure": "a calculated one, made by putting other elements into a structure from the Materials Project or the Crystallography Open Database and relaxing it with the learned potential PET-OMat", "slab": {"atoms": 42, "thickness_A": 17.7, "surface_cell": {"a": 6.7, "b": 8.93, "gamma": 90.0}}}, "values": {"surface_energy_J_per_m2": 0.4, "ionisation_energy_eV": 4.82, "electron_affinity_eV": 2.02, "ionisation_energy_hse06_eV": 5.16, "electron_affinity_hse06_eV": 1.72, "gap_at_face_eV": 2.81, "tensile_surface_stress_averaged_over_directions_N_per_m": 0.2, "outer_atoms_move_out_from_slab_middle_A": {"Ca": -0.32}}, "ground_state": {"method": "r²SCAN+rVV10", "program": "dft", "energy_above_hull_meV_per_atom": 11, "magnetic_order": "none"}, "notes_on_the_results": {"notes": ["Relaxed in a learned potential, the crystal itself gains a little by distorting, which may have lowered this surface energy by up to 0.02 J/m²."]}, "run_times": {"this_property": ["The learned potential PET-OMat, first guess at the structure, which DFT may not use (14 atoms): 8 s on 4 vCPUs (Intel Xeon).", "The learned potential PET-OMat, screening and relaxations of candidate slabs, 3 runs (at most 128 atoms): from 61 s (1 face) to 7.8 min (13 faces) on 16 vCPUs, summing to 9.9 min.", "r²SCAN+rVV10 relaxation in a fixed cell, 6 runs (cell with vacuum): from 13 s (28 atoms, 9 k-points, 4 steps) to 29 s (42 atoms, 6 k-points, 6 steps) on 16 vCPUs (AMD EPYC), summing to 2.0 min.", "r²SCAN+rVV10 single point, 7 runs (cell with vacuum): from 8 s (28 atoms, 9 k-points) to 30 s (42 atoms, 12 k-points) on 16 vCPUs, summing to 1.8 min.", "r²SCAN+rVV10 single point, 5 runs: from 11 s (14 atoms, 45 k-points) to 22 s (28 atoms, 4 k-points, cell with vacuum) on 4 vCPUs (AMD EPYC), summing to 78 s.", "r²SCAN+rVV10 single point with band energies, 3 runs (42 atoms, cell with vacuum): from 25 s (12 k-points, bands at 16 k-points) to 38 s (12 k-points, bands at 20 k-points) on 16 vCPUs (AMD EPYC), summing to 94 s.", "r²SCAN+rVV10 single point with band energies (14 atoms, 24 k-points, bands at 1 k-point): 9 s on 4 vCPUs (Intel Xeon).", "HSE06 single point with band energies (14 atoms, 24 k-points, bands at 3 k-points): 16 s on 16 vCPUs (AMD EPYC).", "HSE06 single point, 3 runs (28 atoms, 4 k-points, cell with vacuum): 22 to 45 s each on 16 vCPUs, summing to 96 s.", "Together these used 4.7 vCPU-hours.", "These runs were for 3 cuts of its faces together."]}}